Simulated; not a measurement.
{"formula": "C20H13BrClN3O", "space_group": "P-1", "property": "orbital make-up of the electronic states", "method": {"name": "r²SCAN+rVV10, with Löwdin's projections of the states", "program": "our DFT code", "known_error": "In our tests on 61 crystals, our DFT code and VASP agreed within 0.05 eV on a centre and 1 point on a share nine times in ten, but another choice of orbitals often changes a share by 10 to 60% of itself, and typically moves a centre by 0.1 eV, or by 0.3 for an early metal's d and 0.7 for a metal's p."}, "notes": ["Our DFT code projects the states on free atoms' orbitals, made orthogonal by Löwdin's method, and our own script averages over energy, so counts and shares are approximate.", "A shell's centre is the mean energy of the middle 80% of its filled states, over all its element's atoms, and its marks are the means around their 10% and 90% points. Its count includes its share of the bonds, so a formally empty shell has one too.", "What a shell has below the lowest energy that is counted, as in the 2s bands of N, O and F, is left out, so its count can be short.", "Energies are from the valence-band top, and states are counted down to −12 eV. A shell may have gaps between its marks, so its centre is a mean and needn't be a level. Weight in a distant band can pull a mark far out, and the centre too.", "The shares of the highest filled and the lowest empty state are means over any states that are degenerate with them. Those within 0.3 eV can differ, since a flatter band nearby can outweigh that state.", "The rest of the states lies in shells that aren't named, such as most elements' outer s, or in no orbital, as between the atoms.", "These states are calculated without spin–orbit coupling, which would split Br 4p.", "The remaining notes are on the crystal's structure and ground state.", "In a crystal of molecules, the gap in r²SCAN+rVV10 was typically 35 to 45% narrower than by G₀W₀ in our tests."], "values": {"filled_shells": {"C 2p": {"electrons_per_atom": 2.7, "centre_eV": -4.9, "lower_mark_eV": -9.4, "upper_mark_eV": -1.1}, "H 1s": {"electrons_per_atom": 0.7, "centre_eV": -5.54, "lower_mark_eV": -9.7, "upper_mark_eV": -2.9}, "O 2p": {"electrons_per_atom": 4.6, "centre_eV": -3.6, "lower_mark_eV": -6.7, "upper_mark_eV": -0.4}, "N 2p": {"electrons_per_atom": 3.2, "centre_eV": -4.47, "lower_mark_eV": -9.7, "upper_mark_eV": -1.0}, "Br 4p": {"electrons_per_atom": 5.0, "centre_eV": -2.34, "lower_mark_eV": -5.5, "upper_mark_eV": -0.9}, "Cl 3p": {"electrons_per_atom": 5.0, "centre_eV": -3.5, "lower_mark_eV": -6.7, "upper_mark_eV": -1.7}}, "shares_within_0.3_eV_of_the_valence_band_top_percent": {"C 2p": 58, "N 2p": 18, "O 2p": 14, "Br 4p": 5, "H 1s": 3, "Cl 3p": 1, "the rest": 1}, "shares_within_0.3_eV_of_the_conduction_band_bottom_percent": {"C 2p": 73, "O 2p": 13, "N 2p": 9, "H 1s": 1, "Br 4p": 1, "the rest": 4}, "shares_of_the_highest_filled_state_percent": {"C 2p": 65, "N 2p": 28, "H 1s": 3, "O 2p": 2, "Cl 3p": 1, "the rest": 1}, "shares_of_the_lowest_empty_state_percent": {"C 2p": 73, "O 2p": 13, "N 2p": 9, "H 1s": 1, "Br 4p": 1, "the rest": 4}}, "structure": {"cell": {"a": 9.334, "b": 9.577, "c": 10.024, "alpha": 109.84, "beta": 99.81, "gamma": 89.63}, "sites": [["C", "2i", 0.0221, 0.4471, 0.2845], ["C", "2i", 0.0432, 0.2898, 0.4055], ["C", "2i", 0.1019, 0.771, 0.6505], ["C", "2i", 0.1252, 0.5985, 0.7783], ["C", "2i", 0.1514, 0.8987, 0.6165], ["C", "2i", 0.1697, 0.5014, 0.8579], ["C", "2i", 0.1849, 0.7879, 0.2637], ["C", "2i", 0.1901, 0.7101, 0.7444], ["C", "2i", 0.1889, 0.6457, 0.2729], ["C", "2i", 0.3135, 0.4877, 0.9406], ["C", "2i", 0.3143, 0.873, 0.2959], ["C", "2i", 0.321, 0.5889, 0.3119], ["C", "2i", 0.346, 0.7537, 0.7983], ["C", "2i", 0.3593, 0.1722, 0.1049], ["C", "2i", 0.403, 0.8035, 0.9452], ["C", "2i", 0.4129, 0.2233, 0.2522], ["C", "2i", 0.4396, 0.7399, 0.7003], ["C", "2i", 0.4472, 0.8182, 0.336], ["C", "2i", 0.4493, 0.6755, 0.343], ["C", "2i", 0.4493, 0.1585, 0.005], ["H", "2i", 0.0813, 0.8292, 0.231], ["H", "2i", 0.0804, 0.9196, 0.5263], ["H", "2i", 0.3082, 0.3902, 0.9725], ["H", "2i", 0.3111, 0.9836, 0.2895], ["H", "2i", 0.3233, 0.478, 0.3167], ["H", "2i", 0.3454, 0.5849, 0.0374], ["H", "2i", 0.331, 0.817, 0.0223], ["H", "2i", 0.3407, 0.2357, 0.329], ["H", "2i", 0.3985, 0.4759, 0.8756], ["H", "2i", 0.3962, 0.7008, 0.586], ["H", "2i", 0.4057, 0.1152, 0.8906], ["H", "2i", 0.4482, 0.3696, 0.6267], ["H", "2i", 0.4527, 0.1142, 0.6395], ["O", "2i", 0.2588, 0.9804, 0.6803], ["N", "2i", 0.06, 0.4102, 0.8465], ["N", "2i", 0.0577, 0.559, 0.2394], ["N", "2i", 0.1064, 0.3956, 0.3771], ["Br", "2i", 0.1572, 0.1175, 0.0393], ["Cl", "2i", 0.1565, 0.2182, 0.5219]], "relaxed_in": "r²SCAN+rVV10", "starting_structure": "a measured one from the Crystallography Open Database"}, "ground_state": {"method": "r²SCAN+rVV10", "program": "our DFT code", "energy_above_hull_meV_per_atom": 318, "magnetic_order": "none"}, "run_times": {"this_property": ["Our DFT code, r²SCAN+rVV10 single point with density of states (78 atoms, 3×3×3 k-mesh, 252-point k-mesh for the density of states): 5.1 min on 16 vCPUs (Intel Xeon)."]}}